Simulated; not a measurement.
{"formula": "Ge3O4", "space_group": "P4_2/mbc", "property": "point defect", "of": {"defect": "F on O's site", "site": ["O", "8g", 0.3317, 0.8317, 0.25]}, "method": {"name": "DD-RSH-CAM supercell at one k-point, with the atoms held where r²SCAN left them after a search in PBEsol, and corrected for its size", "program": "VASP 6.6.1, with our DFT code for the band gap and the permittivities, and pydefect 0.10.1 for the correction", "known_error": "Seventeen donors' levels were 0.19 eV from measured ones on average, but the six deeper than 0.1 eV were 0.4 off and the worst 1.7."}, "notes": ["VASP then ran DD-RSH-CAM on four of the defect's structures and on the perfect cell, with the atoms held. Those are the states that were stable in r²SCAN or might become so, and the hybrid hasn't tested any other charge. The valence-band top is the perfect cell's highest level, moved by r²SCAN's step from its k-point to the true top, and the gap of 3.9 eV is DD-RSH-CAM's by our DFT code. DD-RSH-CAM's share of exact exchange falls from 100% at short range to 21% at long range, which is the inverse of the crystal's electronic permittivity, and is half way between at 0.4 Å.", "Only the nearest neighbours are listed, so longer bonds may be left out.", "In our tests on nine oxides of Zn, Cd or main-group metals, DD-RSH-CAM's gap was always wider than the measured one, by 0.7 eV on average. So this gap may be too wide, and levels may lie nearer one edge or both than is given.", "The remaining notes are on the crystal's structure and ground state.", "The gap in r²SCAN is typically 20 to 30% too narrow, by our tests."], "caution": "The crystal's structure or ground state is in some doubt; see the notes after the results.", "structure": {"cell": {"a": 8.042, "c": 5.641}, "sites": [["Ge", "4d", 0, 0.5, 0.25], ["Ge", "8h", 0.148, 0.1674, 0], ["O", "8g", 0.3317, 0.8317, 0.25], ["O", "8h", 0.1023, 0.6203, 0]], "relaxed_in": "r²SCAN", "starting_structure": "a guess, made by putting other elements into another crystal's structure, and relaxing or resizing it with learned potentials"}, "values": {"host_band_gap_eV": 3.87, "stable_charges": [1, -1], "transition_levels": [{"charges": "+1/-1", "above_valence_band_eV": 2.55, "below_conduction_band_eV": 1.32}]}, "ground_state": {"method": "r²SCAN", "program": "our DFT code", "energy_above_hull_meV_per_atom": 100, "magnetic_order": "none"}, "notes_on_the_results": {"notes": ["Charges from +1 to −1 were calculated, in a supercell of 56 atoms whose images lie 9.8 Å apart. There, at one mean-value k-point, away from Γ, VASP relaxed 13 defect structures with PBEsol, and then, with r²SCAN, the best at each charge that the defect held. A relaxation stops, often at its first step in the second functional, once it is predicted to gain under 4 meV more in the first or 8 meV in the second, and that gain is counted. One that runs out of steps may have up to 50 meV left. The size correction (after Kumagai and Oba) uses a static permittivity of 12.1 to 15.7 by axis. Of two sites it is on the one that is lowest at a charge of +1, by 0.15 eV in PBEsol. Its other charges were started only there, and on another site its levels may differ.", "As the Fermi level rises through the gap, the defect's charge goes from +1 to −1. (+1/−1) lies 2.55 eV above the valence-band top and 1.32 eV below the conduction-band bottom. It takes more than one electron at once (negative U), and there the charge 0 lies 0.30 eV higher.", "Counting from the valence-band top, the study from r²SCAN's energies, in HSE06's gap of 3.2 eV, has (+1/−1) at 1.94 eV. That puts (+1/−1) 1.23 eV below HSE06's conduction-band bottom.", "At a charge of +1, it has 3 Ge at 2.09 to 2.17 Å, where O had 3 Ge at 1.91 to 1.94 Å. At a charge of −1, it has 2 Ge at 1.93 to 2.21 Å, where O had 3 Ge at 1.91 to 1.94 Å (of which 1 Ge is now 2.79 Å away), and lies 1.3 Å off the site.", "The remaining notes are on the crystal's structure and ground state.", "The crystal's relaxation began in space group Pbam with 28 atoms in the primitive cell, and ended within 0.03 Å of the higher symmetry of space group P4_2/mbc.", "Learned potentials relaxed some other structures of this formula and put them higher, and DFT didn't calculate them, so one may still be lower."]}, "run_times": {"this_property": ["Our DFT code, r²SCAN DFPT permittivity and Born charges with their ground state (28 atoms, 48 k-points, further k-points of its own for the field's response): 26 s on 16 vCPUs (AMD EPYC).", "Our DFT code, RPA@r²SCAN dielectric matrix at one q-point with its ground state (28 atoms, 2 k-points, 1,522 empty bands, 150 eV screening cutoff): 68 s on 16 vCPUs (Intel Xeon).", "Our DFT code, DD-RSH-CAM single point (28 atoms, 36 k-points): 1.9 min on 16 vCPUs (Intel Xeon).", "Our DFT code, DD-RSH-CAM's screened stand-in single point with band energies (28 atoms, 36 k-points, bands at 1 k-point): 2.3 min on 16 vCPUs (Intel Xeon).", "Our DFT code, r²SCAN single point (28 atoms, 24 k-points): 12 s on 4 vCPUs (Intel Xeon).", "Our DFT code, HSE06 single point with band energies (28 atoms, 36 k-points, bands at 1 k-point): 1.7 min on 16 vCPUs (Intel Xeon).", "Our DFT code, r²SCAN single point with band energies (28 atoms, 54 k-points, bands at 4 k-points): 13 s on 4 vCPUs (Intel Xeon).", "Our DFT code, r²SCAN DFPT Γ-point phonons, permittivity and Born charges with their ground state (28 atoms, 48 k-points, further k-points of its own for the field's response): 97 s on 16 vCPUs (AMD EPYC).", "pydefect, finite-size charge corrections, 18 runs: 1 to 3 s each on 4 vCPUs (AMD EPYC), summing to 34 s.", "Its runs, timed or not, include those on the perfect crystal, and the semilocal search for the defect's structures."]}}